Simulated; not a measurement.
{"formula": "Pd7BiP2", "space_group": "I4/mmm", "property": "relaxed structure and formation energy", "method": {"name": "r²SCAN", "program": "dft", "known_error": "On compounds other than oxides and halides in our tests, it missed measured formation enthalpies by 0.06 eV per atom and volumes by 1.6% on average. Its competing phases and elements may have used any of our builds. Put on one zero, their energies agreed within 0.13 meV per atom in nine of ten, but about one magnetic run in fifty ended in another state."}, "notes": ["A learned potential took the relaxation's first steps, and DFT finished it. No distortion of lower symmetry was looked for, except any that an order of spins or orbitals brings, so the crystal may be unstable against one.", "The values with spin–orbit coupling rest on a further run, with no atom moved. All the others leave it out. In our tests on four compounds of Pb, formation energies lay 0.12 eV per atom below measured enthalpies on average without the coupling, and 0.03 below with it.", "The hull is built from a list of measured and predicted phases of these elements, in the same method. Most of those were relaxed by a learned potential and then loosely by DFT, which in a few left the potential's cell as it was.", "In our tests the cohesive energies of 22 transition metals missed by 0.4 eV per atom on average, and a compound carries its elements' errors in proportion.", "Without spin–orbit coupling, which lowers free atoms of Tl, Pb, Bi and Po, the cohesive energy is too high.", "The states at the Fermi level are averaged over about 0.1 eV.", "A label such as Pd1 counts that element's sites, in the structure's order.", "Our list of phases has no other structure of this formula, so none was compared."], "structure": {"cell": {"a": 4.022, "c": 19.907}, "sites": [["Pd", "2a", 0, 0, 0], ["Pd", "4d", 0, 0.5, 0.25], ["Pd", "8g", 0, 0.5, 0.1106], ["Bi", "2b", 0, 0, 0.5], ["P", "4e", 0, 0, 0.175]], "relaxed_in": "r²SCAN", "before_relaxation": {"source": "a calculated one from the Alexandria database", "space_group": "I4/mmm", "cell": {"a": 4.051, "c": 20.087}, "sites": [["Pd", "2a", 0, 0, 0], ["Pd", "4d", 0, 0.5, 0.25], ["Pd", "8g", 0, 0.5, 0.1107], ["Bi", "2b", 0, 0, 0.5], ["P", "4e", 0, 0, 0.1756]]}}, "values": {"formation_energy_eV_per_atom": -0.421, "energy_above_hull_meV_per_atom": 46, "cohesive_energy_eV_per_atom": 4.2, "band_gap_eV": 0.0, "states_at_fermi_level_per_eV_per_atom": 0.49, "unenhanced_sommerfeld_coefficient_mJ_per_K2_per_mol_of_atoms": 1.15, "density_g_per_cm3": 10.48, "volume_Å3_per_atom": 16.1, "magnetic_order": "none", "formation_energy_with_spin_orbit_eV_per_atom": -0.398, "band_gap_with_spin_orbit_eV": 0.0, "states_at_fermi_level_with_spin_orbit_per_eV_per_atom": 0.5, "dimensions_of_bonding": 3, "is_polar": false, "nearest_neighbours_Å": {"Pd–P": 2.38, "Pd–Bi": 2.84}, "neighbours": {"Pd1": "4 Bi at 2.84 Å and 8 Pd at 2.98 Å [cuboctahedron]", "Pd2": "4 P at 2.50 Å and 6 Pd (2 at 2.77 and 4 at 2.84 Å) [PdP₄ tetrahedron]", "Pd3": "2 P at 2.38 Å (115° apart), 7 Pd (1 at 2.77, 4 at 2.84 and 2 at 2.98 Å) and 2 Bi at 2.98 Å", "Bi": "12 Pd (4 at 2.84 and 8 at 2.98 Å) [cuboctahedron]", "P": "8 Pd (4 at 2.38 and 4 at 2.50 Å) [PPd₈ cube]"}, "lowest_mixture_of_other_formulas": [{"formula": "Pd3P", "space_group": "Pnma", "share_of_atoms": 0.8, "formation_energy_eV_per_atom": -0.509, "structure_is_from": "the Materials Project"}, {"formula": "PdBi", "space_group": "P6_3/mmc", "share_of_atoms": 0.2, "formation_energy_eV_per_atom": -0.298, "structure_is_from": "the Materials Project"}], "energy_above_that_mixture_meV_per_atom": 46}, "notes_on_the_results": {"notes": ["Through its 4 P, Pd2 shares edges with 6 Pd, and corners with 16 Pd (Pd–P–Pd 107 to 176°). Through its 2 P, Pd3 shares an edge with 1 Pd, and corners with 12 Pd (Pd–P–Pd 73 to 176°). That count leaves out Bi.", "The formation energy is relative to fcc Pd (ferromagnetic in r²SCAN, unlike the real metal; the moments lower that metal by about 10 meV per Pd atom), rhombohedral Bi and black P (measured enthalpies usually start from red P or else from white P, which lies higher).", "No lower state came from starting with parallel spins."]}, "run_times": {"relaxation_and_ground_state": ["The learned potential PET-MAD, first guess at the structure, which DFT may not use (10 atoms): 11 s on 4 vCPUs (Intel Xeon).", "r²SCAN single point, 5 runs (10 atoms): from 8 s (64 k-points, spin-polarised) to 18 s (576 k-points) on 4 vCPUs (AMD EPYC), summing to 61 s.", "r²SCAN relaxation (10 atoms, 243 k-points, 5 steps): 15 s on 4 vCPUs (AMD EPYC).", "r²SCAN relaxation (10 atoms, 576 k-points, 4 steps): 9 s on 16 vCPUs (AMD EPYC).", "r²SCAN single point with band energies (10 atoms, 288 k-points, bands at 157 k-points): 10 s on 16 vCPUs (AMD EPYC).", "r²SCAN single point with density of states (10 atoms, 147 k-points, 1,176-point k-mesh for the density of states): 18 s on 4 vCPUs (AMD EPYC).", "r²SCAN+SOC single point with density of states (10 atoms, 147 k-points, 1,176-point k-mesh for the density of states): 24 s on 16 vCPUs (AMD EPYC).", "Together these used 18 vCPU-minutes."]}}